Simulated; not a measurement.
{"series": "Loss of OH from Hf(OH)2Z2 as a radical, in the gas", "what_changes": "the ligand Z, which stays", "about": "These values are gathered from the members' own records, and the series may have further members that aren't given here. A pair of members is compared in the methods that have both. The methods disagree on it if two put it in opposite orders, each by more than any stated margin, and it's otherwise too close to tell if one is within that margin. Signs are counted likewise. A percentage is null where the mean size is within the margin. Agreement between methods doesn't show that they're right.", "quantities": [{"quantity": "the reaction's enthalpy at 298 K, in kJ/mol", "methods_and_checks": ["Single points, in Gaussian bases, on PBE0-D3(BJ) structures, with shared vibrational and spin–orbit terms. CCSD(T) is in a triple-zeta basis, with MP2's correction to quadruple zeta. A member may never have been made. The check that follows covers only the members that are marked as within it. On 30 measured transition metals' bond enthalpies (nearly all to F, Cl or methyl, and none of them to Zr or Hf), ωB97M-V is off by a mean of 18 kJ/mol (4.8%), and passes the marks that were set beforehand."], "members": [{"member": "HfCp2(OH)2 (Z = Cp)", "ωB97M-V": 469.7, "PBE0-D3(BJ)": 451.1, "r²SCAN-D4": 458.5, "ωB97M(2)": 471.4, "CCSD(T)": 473.8}, {"member": "HfF2(OH)2 (Z = F)", "ωB97M-V": 550.8, "PBE0-D3(BJ)": 532.8, "r²SCAN-D4": 536.4, "ωB97M(2)": 549.2, "CCSD(T)": 557.3}, {"member": "HfCl2(OH)2 (Z = Cl)", "ωB97M-V": 549.9, "PBE0-D3(BJ)": 534.5, "r²SCAN-D4": 538.3, "ωB97M(2)": 550.4, "CCSD(T)": 556.7}, {"member": "Hf(NMe2)2(OH)2 (Z = NMe2, dimethylamido)", "ωB97M-V": 550.6, "PBE0-D3(BJ)": 527.8, "r²SCAN-D4": 529.5, "ωB97M(2)": 547.5, "CCSD(T)": 550.6}], "agreement": {"margin": 4.0, "all methods": {"on_each_member's_sign": {"agree": 4, "disagree": 0}, "on_each_pair's_order": {"agree": 3, "disagree": 0, "too_close_to_tell": 3}}, "PBE0-D3(BJ) against ωB97M-V": {"on_each_member's_sign": {"agree": 4, "disagree": 0}, "on_each_pair's_order": {"agree": 3, "disagree": 0, "too_close_to_tell": 3}, "mean_difference": -18.7, "mean_absolute_difference_as_percent_of_the_mean_size": 3.5, "mean_absolute_difference_in_changes_between_members_as_percent_of_their_mean_size": 9.3}, "r²SCAN-D4 against ωB97M-V": {"on_each_member's_sign": {"agree": 4, "disagree": 0}, "on_each_pair's_order": {"agree": 3, "disagree": 0, "too_close_to_tell": 3}, "mean_difference": -14.6, "mean_absolute_difference_as_percent_of_the_mean_size": 2.7, "mean_absolute_difference_in_changes_between_members_as_percent_of_their_mean_size": 13.3}, "ωB97M(2) against ωB97M-V": {"on_each_member's_sign": {"agree": 4, "disagree": 0}, "on_each_pair's_order": {"agree": 3, "disagree": 0, "too_close_to_tell": 3}, "mean_difference": -0.625, "mean_absolute_difference_as_percent_of_the_mean_size": 0.3, "mean_absolute_difference_in_changes_between_members_as_percent_of_their_mean_size": 6.8}, "CCSD(T) against ωB97M-V": {"on_each_member's_sign": {"agree": 4, "disagree": 0}, "on_each_pair's_order": {"agree": 3, "disagree": 0, "too_close_to_tell": 3}, "mean_difference": 4.35, "mean_absolute_difference_as_percent_of_the_mean_size": 0.8, "mean_absolute_difference_in_changes_between_members_as_percent_of_their_mean_size": 9.3}}}, {"quantity": "the length of the bond that breaks, in Å", "methods_and_checks": ["Relaxed in PBE0-D3(BJ), in the DFT code. On 33 measured gas-phase bond lengths, PBE0-D3(BJ) is off by a mean of 0.009 Å (0.5%), and passes the marks that were set beforehand."], "members": [{"member": "HfCp2(OH)2 (Z = Cp)", "PBE0-D3(BJ)": 1.981}, {"member": "HfF2(OH)2 (Z = F)", "PBE0-D3(BJ)": 1.9}, {"member": "HfCl2(OH)2 (Z = Cl)", "PBE0-D3(BJ)": 1.886}, {"member": "Hf(NMe2)2(OH)2 (Z = NMe2, dimethylamido)", "PBE0-D3(BJ)": 1.936}]}]}